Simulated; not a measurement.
{"formula": "SiC", "crystal": "3C-SiC", "space_group": "F-43m", "property": "how much a point defect lowers the lattice thermal conductivity", "of": {"defect": "Au on C's site", "site": "4c (0.25, 0.25, 0.25)", "charge": 1, "unpaired_electrons": 0, "guest's_distance_from_that_site_in_r²SCAN_Å": 0.4, "masses_amu": {"Au": 197.0, "C": 12.0}, "1e20_per_cm3_as_percent_of_the_atoms": 0.1}, "series": ["Defects on C's site in 3C-SiC, at a charge of +1, as scatterers of heat", "Au on C's site in 3C-SiC, at each charge, as a scatterer of heat", "Au on C's site in different crystals, at a charge of +1, as a scatterer of heat"], "method": {"programs": "VASP 6.6.1 for the forces, phono3py 4.13 for three-phonon scattering and the Boltzmann equation, FourPhonon 1.3 for four-phonon scattering, and our own scripts for the sum over the three lowest branches, isotope scattering (by Tamura's formula), relaxations, force constants and T-matrix", "steps": ["The defect's spin and starting structure were taken from a separate search of ours in VASP, among several structures.", "It was relaxed in r²SCAN in supercells of 64 and 216 sites, and from r²SCAN's structure in HSE06 and in PBEsol in 64, each at that method's own lattice constants, in a uniform background charge. Since one k-point can distort a defect in the small supercell, r²SCAN relaxed it there with 4 symmetric ones, and the force that one alone then leaves was taken out of the other two methods' first relaxations. Its distances and stretching constants are given for the large supercell in r²SCAN, and for the small one in the other two.", "In each of those, force constants were calculated for the guest and its first neighbours, and for any far-moved or spin-bearing atoms and their neighbours, by moves of ±0.02 Å, with symmetry used for equivalent atoms. In r²SCAN's small supercell that was done for the nearest 17 atoms, out to about the second neighbours, and every method takes the outer ones' part from there. HSE06 and PBEsol take the change from the small supercell to the large one from r²SCAN. Further out, to about 8 Å, the change in the force constants comes from the defect's strain and the pure crystal's third-order constants.", "Each phonon's rate of scattering is the T-matrix's, which holds to all orders for one defect in an endless crystal (after Mingo and others, 2010). It's averaged over the defect's orientations, multiplied by the concentration, and added to the phonon's other rates. A rate that is given for a frequency is a weighted mean over the phonons within about 12% of it, each scaled to it as the fourth power (or within about 20% and as the square, for the pure crystal's). So near a sharp resonance it can be far from the rate at that very frequency. Mass and bonds interfere, so their separate parts don't add up to the whole. A resonance here is a frequency at which one scattering channel's phase shift rises through an odd multiple of π/2, where that channel scatters as strongly as it can. It may be sharp or very broad, and is counted only if the shift goes on by at least 0.1π before it falls back. The shifts are found with the crystal's spectrum smoothed over about 0.2% of its highest frequency, so a resonance that needs a sharper feature of that spectrum, such as a flat band's edge, isn't counted. In 200 tests on coarser grids of frequencies and wavevectors, 96% gave the same result within 3%. In the others the lowest resonance moved by up to 60%, or was found on only one grid.", "The pure crystal was relaxed in each method, at 0 K and with no thermal expansion. HSE06's was relaxed in r²SCAN with the hybrid's change in the forces and stress added, as found in a supercell of 64 atoms.", "Its harmonic force constants come from moving each atom by ±0.02 Å, in r²SCAN in a supercell of 216 atoms. HSE06's and PBEsol's are those, plus the method's own difference from r²SCAN in 64 atoms. Each supercell has one k-point, away from Γ, and a cutoff of 420 eV. The dipoles' long-range part has VASP's Born charges in PBEsol, and the electronic permittivity in r²SCAN from our DFT code. It's multiplied by 1.02 in HSE06 and 0.92 in PBEsol, as fitted to their distant force constants.", "Its third- and fourth-order constants were fitted to the forces in small, randomly shaken supercells, in r²SCAN and in PBEsol. HSE06 has no fit of its own. It takes r²SCAN's, with the third order multiplied by 1.02, the ratio of the two methods' cubic forces in one shaken supercell.", "The conductivity is the lattice's alone, with three-phonon, four-phonon and natural isotope scattering, and is a mean over directions unless one is named. Relaxation times were summed over a mesh of 29,791 wavevectors, except in the three lowest branches, which our own script summed over 6,000 distinct ones that crowd towards Γ. There the three- and four-phonon rates are interpolated, with the three-phonon ones near Γ calculated on meshes two and four times as fine. For longer waves than were calculated, both are taken to fall as the square of the frequency. What the full solution of the Boltzmann equation adds to the relaxation times' result was taken from a mesh of 9,261 wavevectors, and the tunnelling between branches was added."], "known_error": "This method missed our pass mark against measurements at 300 K. For 11 impurities that give few free carriers, r²SCAN's added thermal resistivity is typically off by a factor of 1.6, either way, where the mark was 1.5. The worst three are off by 2.5 to 3, and the conductivity itself typically by 22%. Of 21 pairs of their samples that differ clearly, 15 are in the right order. A twelfth impurity gave no result. It's much worse for dopants that give free carriers. For five in Si, 3C-SiC and GaN, the measured added resistivity is typically four times r²SCAN's, and can be far more, probably because the carriers' own scattering is left out. So these values aren't those of a crystal with that many free carriers. The change in the force constants is cut off beyond the nearest atoms, in every method alike. Against r²SCAN's own forces for a frozen sound wave, on ten dopants, that put the bonds' part of the scattering off by about 10% in the middle of the acoustic band, and by a typical factor of 1.5 (2.7 at worst) at the lowest frequencies tested, either way. Against published calculations of 12 defects, r²SCAN's added resistivity is within 40% for nine. For three shallow dopants it's about two to four times smaller than theirs, which we haven't explained."}, "results": {"r²SCAN": {"mean_conductivity_at_300_K_without_free_carriers_W_per_m_K": {"pure": 477, "1e17 per cm³": 473, "1e18 per cm³": 448, "1e19 per cm³": 334, "1e20 per cm³": 127, "1e21 per cm³": 27.0}, "defects_per_cm3_that_lower_it_by": {"a tenth": 1.9e+18, "half": 2.8e+19}, "with_1e20_defects_per_cm3": {"fall_at_300_K_percent": 73, "added_thermal_resistivity_at_300_K_m_K_per_kW": 5.8, "conductivity_at_300_K_with_part_of_the_scattering_W_per_m_K": {"the change of mass alone": 145, "the change of the bonds alone": 228}, "other_conductivities_W_per_m_K": {"at 200 K": {"pure": 921, "with_defects": 148}, "at 400 K": {"pure": 317, "with_defects": 111}, "at 600 K": {"pure": 190, "with_defects": 88.5}, "with boundaries that limit free paths to 20 nm, at 300 K": {"pure": 37.9, "with_defects": 28.2}, "with boundaries that limit free paths to 100 nm, at 300 K": {"pure": 115, "with_defects": 58.0}, "with boundaries that limit free paths to 1000 nm, at 300 K": {"pure": 282, "with_defects": 86.2}}, "below_which_half_of_the_heat_is_carried_by_relaxation_times_at_300_K": {"frequency_THz": {"pure": 5.7}, "free_path_nm": {"pure": 470}}, "mean_scattering_rates_of_phonons_at_300_K_per_ns": {"2 THz": {"by_the_defects": 11, "by_their_mass_alone": 4.8, "by_their_bonds_alone": 0.2, "in_the_pure_crystal": 1.9}, "3 THz": {"by_the_defects": 1200, "by_their_mass_alone": 68, "by_their_bonds_alone": 1.3, "in_the_pure_crystal": 9.2}, "4 THz": {"by_the_defects": 70, "by_their_mass_alone": 880, "by_their_bonds_alone": 5.7, "in_the_pure_crystal": 8.1}, "6 THz": {"by_the_defects": 60, "by_their_mass_alone": 130, "by_their_bonds_alone": 110, "in_the_pure_crystal": 25}, "8 THz": {"by_the_defects": 130, "by_their_mass_alone": 65, "by_their_bonds_alone": 170, "in_the_pure_crystal": 28}, "12 THz": {"by_the_defects": 140, "by_their_mass_alone": 79, "by_their_bonds_alone": 130, "in_the_pure_crystal": 100}}}, "lowest_resonance": {"frequency_THz": 2.9}, "the_guest's_neighbours": [{"to": "3 Si", "distance_Å": 2.32, "stretching_constant_eV_per_Å2": 9.9}, {"to": "1 Si", "distance_Å": 2.34, "stretching_constant_eV_per_Å2": 10.8}], "C's_neighbours_in_the_pure_crystal": [{"to": "4 Si", "distance_Å": 1.89, "stretching_constant_eV_per_Å2": 10.0}], "principal_stiffnesses_against_moving_that_atom_alone_eV_per_Å2": {"Au": [15.0, 15.0, 20.9], "C in the pure crystal": [25.4, 25.4, 25.4]}}, "HSE06": {"mean_conductivity_at_300_K_without_free_carriers_W_per_m_K": {"pure": 517, "1e17 per cm³": 512, "1e18 per cm³": 485, "1e19 per cm³": 356, "1e20 per cm³": 130, "1e21 per cm³": 27.4}, "defects_per_cm3_that_lower_it_by": {"a tenth": 1.9e+18, "half": 2.6e+19}, "with_1e20_defects_per_cm3": {"fall_at_300_K_percent": 75, "added_thermal_resistivity_at_300_K_m_K_per_kW": 5.8, "conductivity_at_300_K_with_part_of_the_scattering_W_per_m_K": {"the change of mass alone": 150, "the change of the bonds alone": 226}, "other_conductivities_W_per_m_K": {"at 200 K": {"pure": 986, "with_defects": 150}, "at 400 K": {"pure": 344, "with_defects": 114}, "at 600 K": {"pure": 207, "with_defects": 92.1}, "with boundaries that limit free paths to 20 nm, at 300 K": {"pure": 39.1, "with_defects": 28.9}, "with boundaries that limit free paths to 100 nm, at 300 K": {"pure": 121, "with_defects": 59.5}, "with boundaries that limit free paths to 1000 nm, at 300 K": {"pure": 305, "with_defects": 88.9}}, "below_which_half_of_the_heat_is_carried_by_relaxation_times_at_300_K": {"frequency_THz": {"pure": 5.8}, "free_path_nm": {"pure": 510}}, "mean_scattering_rates_of_phonons_at_300_K_per_ns": {"2 THz": {"by_the_defects": 14, "by_their_mass_alone": 4.8, "by_their_bonds_alone": 0.24, "in_the_pure_crystal": 1.9}, "3 THz": {"by_the_defects": 760, "by_their_mass_alone": 68, "by_their_bonds_alone": 1.6, "in_the_pure_crystal": 8.5}, "4 THz": {"by_the_defects": 55, "by_their_mass_alone": 860, "by_their_bonds_alone": 7.7, "in_the_pure_crystal": 7.4}, "6 THz": {"by_the_defects": 64, "by_their_mass_alone": 130, "by_their_bonds_alone": 200, "in_the_pure_crystal": 22}, "8 THz": {"by_the_defects": 140, "by_their_mass_alone": 66, "by_their_bonds_alone": 160, "in_the_pure_crystal": 28}, "12 THz": {"by_the_defects": 140, "by_their_mass_alone": 78, "by_their_bonds_alone": 130, "in_the_pure_crystal": 91}}}, "lowest_resonance": {"frequency_THz": 2.8}, "the_guest's_neighbours": [{"to": "3 Si", "distance_Å": 2.31, "stretching_constant_eV_per_Å2": 10.4}, {"to": "1 Si", "distance_Å": 2.32, "stretching_constant_eV_per_Å2": 11.7}], "C's_neighbours_in_the_pure_crystal": [{"to": "4 Si", "distance_Å": 1.88, "stretching_constant_eV_per_Å2": 10.5}], "principal_stiffnesses_against_moving_that_atom_alone_eV_per_Å2": {"Au": [14.3, 14.3, 21.1], "C in the pure crystal": [26.1, 26.1, 26.1]}}, "PBEsol": {"no_result": "Relaxed in PBEsol with 4 symmetric k-points, the guest moved onto its site, with four equal bonds. That is probably those k-points' doing, since a partly filled shell of levels should push it off the site, as in r²SCAN and HSE06. So no values are given."}}, "agreement": "At 300 K, 1e20 of these defects per cm³ lower the mean conductivity by 73% in r²SCAN and 75% in HSE06. So the methods agree closely on the added resistivity, whose largest value is 1.00 times the smallest. Beside that of the C that it replaces, the guest's mean stiffness is 33% lower in r²SCAN and 36% lower in HSE06. In r²SCAN and HSE06 the change of mass alone scatters more than that of the bonds. The lowest resonance is at 2.9 THz in r²SCAN and 2.8 THz in HSE06.", "structure": {"host": {"cell_in_Å": {"r²SCAN": {"a": 4.354}, "HSE06": {"a": 4.344}, "PBEsol": {"a": 4.358}}, "sites_in_r²SCAN": [["Si", "4a", 0.0, 0.0, 0.0], ["C", "4c", 0.25, 0.25, 0.25]], "starting_structure": "a measured one from the Crystallography Open Database"}, "the_guest's_place_in_r²SCAN_as_fractions_of_the_cell": [0.197, 0.303, 0.303], "nearby_atoms_in_r²SCAN_in_Å_from_the_guest_with_x_along_a_and_y_in_the_plane_of_a_and_b": [["Au", 0.0, 0.0, 0.0], ["Si", -0.99, -1.49, -1.49], ["Si", 1.49, 0.99, -1.49], ["Si", 1.49, -1.49, 0.99], ["Si", -1.35, 1.35, 1.35], ["C", -2.0, 2.0, -0.29], ["C", -2.0, -0.29, 2.0], ["C", 0.29, 2.0, 2.0], ["C", 2.44, 1.96, -0.24], ["C", -1.96, -2.44, -0.24], ["C", -1.96, -0.24, -2.44], ["C", 0.24, 1.96, -2.44], ["C", 2.44, -0.24, 1.96], ["C", 0.24, -2.44, 1.96]]}, "notes": {"on all the methods": ["These values are for this defect alone, spread at random, with no clusters or precipitates. The higher concentrations may be far more than the crystal can dissolve.", "A charged defect comes with free carriers or with other defects that balance its charge, and their own scattering is left out, as is any heat that carriers conduct. For a shallow dopant, the free carriers can scatter more than the dopant does.", "The charge's pull on the ions is included only within the supercell. In 16 tests in r²SCAN, carrying it on to 11 Å by Coulomb's law typically raised the added resistivity by about 10% (from −4 to +21%), so it's probably a little low here, unless other charges screen that pull. The rates at the lowest frequencies typically rose by half, and at most nearly threefold, while some others fell. In 56 more tests it moved the lowest resonance by over 10% in about a tenth, and at most by a factor of two.", "Spin–orbit coupling is left out.", "In r²SCAN, the added resistivity at 1e20 per cm³ changes by 8.4% without the finest mesh of wavevectors, by relaxation times, and by under 0.1% if the second neighbours' own force constants come from the strain alone.", "The pure crystal's own force constants and scattering rates were calculated once beforehand, in 93 core-hours, which the runs below leave out.", "VASP prints its BRMIX warning once in a charged cell's first, rough run, since that starts from neutral atoms' density. That one is harmless."], "on r²SCAN": ["Left free, it lost some of the symmetry of r²SCAN's structure in the small supercell, but gained only 1 meV by that. The single k-point lacks that symmetry too and is the likely cause, so it was relaxed again with the symmetry held, and that is the structure used."], "on HSE06": ["Force constants that should be equal differ from their mean by up to 0.97 eV/Å², or 3.7% of a host atom's stiffness, so they are rough."]}, "run_times": ["r²SCAN relaxation in VASP, 5 runs (64 to 216 atoms): 76 to 1,149 s each on 32 vCPUs (AMD EPYC).", "r²SCAN relaxation in VASP (64 atoms): 45 s on 16 vCPUs (AMD EPYC).", "r²SCAN force constants in VASP, 2 runs (64 atoms): 1,023 to 1,195 s each on 16 vCPUs (AMD EPYC, Intel Xeon).", "the change in the force constants, and the supercell's stability, 9 runs: 1 to 2 s each on 4 vCPUs (AMD EPYC, Intel Xeon).", "r²SCAN force constants in VASP, 8 runs (216 atoms): 667 to 3,228 s each on 32 vCPUs (AMD EPYC, Intel Xeon).", "the T-matrix, and the Boltzmann equation in phono3py, 3 runs: 343 to 410 s each on 16 vCPUs (AMD EPYC).", "the scattering's phase shifts, for any resonances, 3 runs: 68 to 112 s each on 16 vCPUs (AMD EPYC, Intel Xeon).", "HSE06 relaxation in VASP (64 atoms): 320 s on 16 vCPUs (Intel Xeon).", "HSE06 force constants in VASP, 2 runs (64 atoms): 1,015 to 1,103 s each on 16 vCPUs (Intel Xeon).", "PBEsol relaxation in VASP, 3 runs (64 atoms): 25 to 332 s each on 16 vCPUs (Intel Xeon).", "PBEsol force constants in VASP, 3 runs (64 atoms): 139 to 629 s each on 16 vCPUs (AMD EPYC).", "PBEsol relaxation in VASP, 2 runs (64 atoms): 230 to 309 s each on 32 vCPUs (Intel Xeon)."]}